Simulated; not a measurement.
{"step": "WO2I2* → WOI2* + O*", "face": "W(110)", "about": "Part of a network of reactions for the thermal atomic layer deposition of W on itself. The slab was cut from the crystal at rev-vdW-DF2's lattice (a = 3.172 Å), and is 6.7 Å thick, with its lowest 50% of atoms held. In rev-vdW-DF2's tests of this slab with Cl, CO and an adatom, a finer k-mesh than the energies' moved an energy of adsorption by up to 0.04 eV (2.1%), a wider cell (where the site was the same) by 0.010 eV (0.5%), and more held layers by 0.02 eV (0.8%), where the percentages are of those energies' mean size.", "method": "Plane-wave PAW DFT in our DFT code. rev-vdW-DF2 made the structures and vibrations, from starts that learned potentials proposed, and r²SCAN+rVV10, optB88-vdW and RPBE are single points on those structures. optB88-vdW is close kin to rev-vdW-DF2, so their agreement shows little, and RPBE has no dispersion, so it binds large fragments too weakly. A star marks what is adsorbed. Each fragment is alone in its cell on a clean face, where a film that grows is crowded and rough. Energies are electronic, with no zero-point energy unless they say so. The slab is W64, with its lowest 32 atoms held, in a cell of 1.14 nm² by 22.5 Å, with a dipole correction. Its k-mesh is 3×3 for structures and 3×3 for energies, which are extrapolated from a Gaussian smearing of 0.2 eV. Each energy had a search for lower electronic states. rev-vdW-DF2's also tested for a magnet, and the other methods have spin only where it found one. Wavenumbers are with the slab held still, so by the reduced mass the stretch of a bond to one of its atoms is too low, by up to about half where that atom is much the lighter. Reactants and products are each at their lowest found, and apart, from runs that aren't among those timed here. Free molecules and solids were relaxed in rev-vdW-DF2 too, in cells and meshes of their own, and each method has one cutoff for them and the slab. Atoms count as bonded within 1.22 times the sum of their covalent radii plus 0.1 Å, and hollows of different stacking aren't told apart.", "search": "The learned potential PET-MAD began 18 scans and 40 guesses with the bonds half made, and refined the lowest, which it also tried at 24 other places. Another learned potential climbed from 32 copies of the lowest tops. DFT tried 3 of the lowest paths, and a lower one may exist. Moves between sites and conformers are taken to be faster than the step. One calculator jumped between all these structures, which is the likely cause of any warning on its trajectory's energy.", "known_errors": ["Against 15 barriers of small molecules on Ru, Rh, Ir and NiAl, derived from measurements (three are those of functionals that match molecular beams, one of them RPBE), the mean absolute error was 0.41 eV (46% of the mean size) in rev-vdW-DF2, 0.50 (55%) in r²SCAN+rVV10, 0.35 (39%) in optB88-vdW and 0.16 (18%) in RPBE. On average rev-vdW-DF2 put the 7 from the gas 0.56 eV (77%) too low, the 5 splittings on the surface 0.29 eV (31%) too low and the 3 recombinations 0.28 eV (22%) too high. In rev-vdW-DF2, 29 differences between them of over 0.2 eV (0.87 on average) were 58% off, and 86% had the right sign. So rev-vdW-DF2 missed our pass mark (0.2 eV and 25%, with differences under 50% off and 85% right in sign). RPBE met it. Trends between faces are barely tested. No measured case had a halogen, a precursor or a large ligand, or was on Mo or a silicide.", "In all 26 whole reactions that were checked against tabulated enthalpies (of metal halides, carbonyls and RuO₄), all four methods put the way from the gaseous precursor to the film too far uphill, by a mean 1.6 to 1.9 eV a molecule (47% to 57% of the mean size). Their spread doesn't show this error, and how it's shared among the steps is unknown.", "A random 162 steps were searched again on PET-MAD alone, about three times as hard and from another seed. In rev-vdW-DF2 its top was over 0.1 eV lower (about 14% of a typical barrier) in 24, and that much higher in 11. Only 10 of the lower ones were converged saddles that lead to the products, and those were at most 0.5 eV lower.", "As a test of the program alone, VASP made r²SCAN+rVV10 single points on the same structures for 1099 steps of smaller fragments without spin. Its barriers differed from our DFT code's by a mean 0.004 eV (0.6% of their mean size), and by at most 0.03."], "outcome": "The top is a saddle that was converged on DFT's forces, with a negative curvature along its mode. DFT relaxations from its two sides gave the structures before and after it. Those could stop at 0.05 eV/Å, so either may be a shelf and no true minimum.", "top_above_the_reactants_eV": {"rev-vdW-DF2": 0.65, "r²SCAN+rVV10": 0.63, "optB88-vdW": 0.65, "RPBE": 0.81, "range": "0.18 eV, 26% of their mean size (0.02 eV without RPBE)"}, "top_above_the_free_molecule_eV": {"rev-vdW-DF2": -4.77, "r²SCAN+rVV10": -5.41, "optB88-vdW": -4.63, "RPBE": -2.68, "range": "2.73 eV, 62% of their mean size (0.78 eV without RPBE)", "signs": "agree"}, "reaction_energy_eV": {"rev-vdW-DF2": -0.36, "r²SCAN+rVV10": -0.41, "optB88-vdW": -0.34, "RPBE": -0.3, "range": "0.11 eV, 31% of their mean size (0.07 eV without RPBE)", "signs": "agree"}, "rates": {"about": "By transition-state theory, at kT/h over the highest in free energy of the top and the two sides, with no tunnelling, diffusion or count of equivalent paths. Where two fragments meet, a constant is per site, and is to be multiplied by both coverages. The adsorbate's atoms vibrate harmonically on a rigid slab, with imaginary modes and those under 50 cm⁻¹ raised to that, which understates the entropy of what is loosely bound.", "°C": [200, 300, 400], "forward": {"rev-vdW-DF2_zero_point_change_to_the_top_eV": -0.04, "rev-vdW-DF2_prefactor_over_the_top_at_300_°C_per_s": "8.2e+12", "log10_rate_constant_per_s": {"rev-vdW-DF2": [6.4, 7.6, 8.4], "r²SCAN+rVV10": [6.6, 7.7, 8.5], "optB88-vdW": [6.3, 7.5, 8.4], "RPBE": [4.6, 6.1, 7.2], "range": [2.0, 1.6, 1.3], "range_without_RPBE": [0.3, 0.2, 0.1]}}, "backward": {"rev-vdW-DF2_zero_point_change_to_the_top_eV": -0.02, "rev-vdW-DF2_prefactor_over_the_top_at_300_°C_per_s": "4.6e+12", "log10_rate_constant_per_s": {"rev-vdW-DF2": [2.2, 4.0, 5.3], "r²SCAN+rVV10": [1.8, 3.7, 5.1], "optB88-vdW": [2.3, 4.1, 5.4], "RPBE": [1.1, 3.1, 4.6], "range": [1.2, 1.0, 0.8], "range_without_RPBE": [0.5, 0.4, 0.3]}}, "from_the_gas": {"about": "Of an ideal gas that is trapped at every collision, and then either leaves or takes this step, on 15 sites a nm².", "collisions_per_site_and_s_at_10_Pa": [3700.0, 3400.0, 3100.0], "log10_chance_per_collision": {"rev-vdW-DF2": [0.0, 0.0, 0.0], "r²SCAN+rVV10": [0.0, 0.0, 0.0], "optB88-vdW": [0.0, 0.0, 0.0], "RPBE": [0.0, 0.0, 0.0], "range": [0.0, 0.0, 0.0], "range_without_RPBE": [0.0, 0.0, 0.0]}}}, "in_rev-vdW-DF2": {"apart": {"WO2I2*": "W to 4 W; I to 1 W; I to 3 W; O to 1 W (×2)", "WOI2*": "W to 4 W; I to 2 W; I to 3 W; O to 1 W", "O*": "O to 3 W"}, "along_the_path": {"before": {"eV_against_the_top_on_the_structures_mesh": -0.2, "parting_W1–O5_Å": 1.96, "bonded": "W to 3 W; I to 3 W (×2); O to 1 W; O to 2 W"}, "top": {"eV_against_the_top_on_the_structures_mesh": 0.0, "parting_W1–O5_Å": 2.48, "bonded": "W to 3 W; I to 3 W; I to 2 W; O to 1 W; O to 3 W"}, "after": {"eV_against_the_top_on_the_structures_mesh": -0.17, "parting_W1–O5_Å": 3.13, "bonded": "W to 3 W; I to 3 W; I to 1 W; O to 1 W; O to 3 W"}}, "at_the_top": {"bonds_to_the_slab_Å": {"W1–W(s)": [2.48, 2.61, 2.93], "I2–W(s)": [2.85, 3.08, 3.15], "I3–W(s)": [2.88, 3.19], "O4–W(s)": [1.99], "O5–W(s)": [2.1, 2.1, 2.23]}, "own_bonds_Å": {"W1–I2": 2.89, "W1–I3": 2.88, "W1–O4": 1.89, "W1–O5": 2.48}, "bader_charge_e": -1.95, "bader_charges_e": {"W1": 0.92, "I2": -0.33, "I3": -0.39, "O4": -1.02, "O5": -1.13}, "work_function_eV": {"clean": 5.02, "with_it": 4.48}, "d_band_centre_of_the_bonded_atoms_when_clean_eV": 0.0, "largest_move_of_a_slab_atom_Å": 0.26, "wavenumbers_cm-1": "54i 35 49 57 63 88 118 129 147 166 198 340 403 468 614", "structure_Å": "W1 0.00 0.00 2.02; I2 -1.95 2.07 2.52; I3 -1.91 -2.05 2.67; O4 1.61 0.98 2.19; O5 1.33 -1.98 1.34; W(s) -0.87 1.37 -0.02; W(s) 0.02 -1.24 -0.13; W(s) 1.90 1.35 0.26; W(s) -3.63 1.39 0.04; W(s) -1.79 4.00 0.03; W(s) -1.76 -3.82 0.03; W(s) -2.74 -1.23 0.04; W(s) 1.00 -3.80 0.08; W(s) 2.83 -1.31 0.05"}}, "notes": ["No barrier was sought between the gas and its adsorbed state."], "run_times": ["a search for a fragment's poses with the learned potential PET-MAD (69 atoms): 310 s on 16 vCPUs (AMD EPYC).", "a search for a step's saddles with the learned potential PET-MAD (69 atoms): 468 s on 16 vCPUs (Intel Xeon).", "rev-vdW-DF2 search for a saddle and its ends in our DFT code, with the learned potential PET-MAD choosing the steps (69 atoms): 2,492 s on 16 vCPUs (Intel Xeon).", "rev-vdW-DF2 relaxation of a slab in our DFT code (64 atoms): 78 s on 16 vCPUs (Intel Xeon).", "rev-vdW-DF2 single point on a slab in our DFT code, with a search for lower electronic states, 3 runs (64 to 69 atoms): 35 to 337 s each on 16 vCPUs (AMD EPYC).", "r²SCAN+rVV10 single point on a slab in our DFT code, with a search for lower electronic states, 2 runs (64 to 69 atoms): 185 to 196 s each on 16 vCPUs (AMD EPYC, Intel Xeon).", "optB88-vdW single point on a slab in our DFT code, with a search for lower electronic states, 2 runs (64 to 69 atoms): 60 to 75 s each on 16 vCPUs (AMD EPYC).", "RPBE single point on a slab in our DFT code, with a search for lower electronic states, 2 runs (64 to 69 atoms): 36 to 123 s each on 16 vCPUs (AMD EPYC, Intel Xeon).", "searches for saddles and their ends with a learned potential, and not DFT (69 atoms): 18 s on one shared H100.", "rev-vdW-DF2 force constants of an adsorbate by finite differences in our DFT code (69 atoms): 1,961 s on 16 vCPUs (Intel Xeon)."]}